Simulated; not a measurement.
{"material": "amorphous SiO₂/largely crystalline HfO₂ with an oxide layer of Mg", "family": "dipole layers between amorphous silica and largely crystalline hafnia", "design": {"dopant": "Mg", "codopant": null, "share": 50}, "added_cations_1e14_per_cm2": {"Mg": 7.26}, "method": "Learned potentials made this structure. NEP89 quenched the two films, and PET-MAD relaxed them, and then, with every mass set to 25 u, melted the middle of the stack at 5000 K, held it at 3200 K for 4.5 ps, cooled it to 1400 K in 9 ps and then to 100 K, and relaxed it. r²SCAN at 500 eV (PAW, Γ point, dipole correction) then relaxed it for up to 12 steps, towards 0.12 eV/Å. Atoms tagged 0 stayed where the potentials put them, and those tagged 2 moved as one body. A threshold shift is the vacuum step of a blank, which is the same stack with a layer of HfO₂, less this stack's.", "check_against_measurements": "This method missed its check: for six elements, differences between mean shifts were 0.32 V off, where 0.25 was allowed and predicting no change gives 0.44. That supports a large change's direction, and not its size. The other quantities are unchecked.", "limits": "There is no silicon channel, gate metal or fixed charge, and the layer was put at the interface by hand. The potentials have no explicit long-range electrostatics. PET-MAD's energies favour large dipoles more than r²SCAN's do, so it probably exaggerates differences between layers. The slab's free faces can set its gap.", "note": "This is one small glass. Its step scatters by about 0.8 V from glass to glass, so only the mean of many is a prediction. A state's shares are as the DFT code divides it among the atoms, and another division would give other shares.", "caution": "Some of these results are doubtful; see the notes after them.", "zero_of_the_shifts": "The blank only adds HfO₂ to HfO₂, which should shift nothing, yet its vacuum step lies 0.26 ± 0.05 V from that of the stack with no layer, for an unknown cause. So the zero of these shifts is unsure by about that much, and those from the blank were mostly more negative than the measured ones.", "threshold_shift_of_all_cells_V": {"mean": -0.404, "standard_error": 0.085, "cells": 128, "mean_from_the_stack_with_no_layer": -0.139}, "r2SCAN": {"vacuum_step_hafnia_less_silica_eV": -1.506, "slab_gap_eV": 4.2, "highest_filled_state_shares": {"O": 0.95, "Si": 0.04, "Hf": 0.0, "Mg": 0.02}, "lowest_empty_state_shares": {"O": 0.47, "Si": 0.02, "Hf": 0.48, "Mg": 0.04}, "threshold_shift_V": -0.438, "largest_force_left_eV_per_angstrom": 0.098, "dopants": {"Mg": {"effective_coordination_number": 4.26, "oxygen_bond_angstrom": 2.004, "share_of_its_oxygens_on_Si": 0.6, "share_of_its_oxygens_on_Hf": 0.63}}, "Si_O_Si_bridges": 40, "oxygens_on_one_Si": 16, "O_O_bonds": 0}, "structure_from_the_learned_potentials": {"cell_angstrom": [10.5, 10.5, 28.0], "elements": "O O O O O Si Si O Si Si Si Si O O O O O O Si O O O Si O Si Si O Si Si O O O O O O Si O O O O Si O O O O Si Si Si O O O Si Si Si O O O O O O O Si O O O Si O O Si Si O O Hf Hf O Hf Hf O Hf O O O O O Hf O O O O Hf O O Hf Hf Hf Hf Hf O Hf O O Hf Hf O O O O O O O O Hf O O Hf O Hf O O O O O Hf O O Hf O O O O O Hf O O O O Hf O Hf O O O Hf O Mg O Mg Mg Mg O O Mg Mg O O Mg O Mg O O", "tags": "1110001010101101001111000100110001011100111010110101001111011100011100002121211222111211111221211111222121112222222222212111111221222111211212221111111111111111", "positions_angstrom": [[6.928, 0.736, 9.232], [1.078, 7.948, 9.529], [1.096, 5.765, 10.998], [3.056, 2.138, 5.242], [9.836, 2.84, 7.534], [6.588, 8.017, 8.491], [0.425, 7.648, 14.614], [6.633, 6.939, 7.287], [2.653, 8.215, 9.22], [5.746, 5.693, 6.799], [5.768, 4.435, 11.033], [9.728, 3.36, 5.98], [8.798, 9.956, 10.506], [3.568, 9.857, 14.184], [7.892, 8.933, 8.336], [0.777, 9.2, 14.394], [4.562, 0.267, 6.409], [6.863, 2.815, 7.474], [7.777, 6.529, 10.873], [0.195, 3.139, 11.744], [7.904, 1.592, 11.798], [6.662, 7.341, 9.963], [1.737, 2.535, 6.075], [1.404, 1.349, 7.151], [3.181, 6.99, 6.654], [0.302, 6.522, 9.79], [0.522, 5.616, 8.484], [4.098, 9.515, 7.276], [8.894, 0.293, 11.873], [4.998, 7.985, 12.672], [2.936, 9.624, 8.427], [5.341, 8.984, 8.165], [10.031, 4.957, 6.105], [2.446, 1.638, 11.545], [1.696, 6.51, 6.253], [0.928, 1.772, 11.171], [3.483, 8.085, 10.608], [2.92, 6.544, 12.713], [3.284, 7.019, 8.289], [5.412, 4.876, 8.16], [4.997, 9.515, 13.393], [0.584, 1.697, 9.615], [7.291, 4.92, 10.725], [1.871, 3.975, 6.844], [5.811, 3.736, 12.508], [6.883, 3.196, 5.88], [1.433, 5.946, 12.552], [0.343, 3.396, 13.333], [3.531, 8.483, 6.153], [1.028, 2.134, 14.101], [0.426, 2.668, 5.119], [4.063, 7.058, 11.693], [5.512, 3.273, 8.274], [0.095, 1.511, 8.107], [9.248, 6.673, 10.182], [7.692, 6.857, 12.409], [0.02, 0.65, 12.002], [0.329, 6.919, 13.197], [6.562, 4.777, 5.75], [5.116, 0.287, 12.388], [9.471, 7.387, 15.348], [8.229, 10.356, 8.999], [9.449, 0.382, 8.009], [4.343, 6.039, 6.074], [8.344, 2.953, 5.272], [9.167, 8.148, 16.754], [5.47, 3.147, 9.965], [4.747, 5.7, 11.103], [0.892, 5.282, 6.945], [4.426, 1.811, 6.032], [4.299, 2.592, 7.456], [5.72, 2.302, 5.184], [7.442, 1.889, 22.45], [0.402, 3.738, 18.592], [2.19, 0.746, 22.87], [9.871, 0.414, 17.651], [3.942, 1.896, 22.45], [8.815, 7.302, 18.075], [2.042, 2.482, 15.941], [2.186, 5.999, 22.878], [0.439, 3.149, 20.871], [9.19, 8.439, 22.819], [6.095, 7.437, 18.05], [9.178, 9.79, 19.199], [4.028, 0.467, 18.711], [5.694, 0.745, 22.873], [3.861, 9.355, 17.212], [1.394, 4.62, 13.483], [2.248, 4.27, 19.308], [7.254, 3.075, 18.81], [7.658, 4.277, 17.08], [0.437, 5.674, 21.063], [3.937, 7.149, 22.448], [4.196, 7.928, 18.702], [9.19, 9.807, 21.341], [5.325, 3.752, 14.689], [6.077, 5.663, 17.169], [2.218, 7.524, 18.514], [8.707, 2.93, 15.905], [9.081, 4.108, 19.302], [9.187, 5.997, 22.881], [0.439, 1.892, 22.451], [5.691, 9.81, 21.345], [5.439, 2.051, 18.856], [5.689, 6.001, 22.877], [3.234, 1.908, 17.559], [5.819, 4.592, 19.107], [0.462, 1.723, 18.498], [7.442, 0.424, 21.053], [5.689, 3.188, 22.825], [9.19, 3.184, 22.833], [2.189, 9.813, 21.341], [2.186, 8.44, 22.814], [0.438, 8.4, 20.861], [7.44, 7.146, 22.45], [0.438, 0.427, 21.055], [9.189, 4.556, 21.358], [7.449, 3.147, 20.872], [5.686, 8.442, 22.82], [0.144, 8.831, 17.204], [3.94, 8.401, 20.862], [9.35, 3.632, 13.941], [0.297, 7.544, 18.904], [9.259, 0.978, 15.569], [3.693, 2.555, 14.569], [2.389, 9.331, 15.79], [0.426, 5.774, 18.054], [7.444, 8.396, 20.863], [3.938, 5.674, 21.065], [5.526, 9.647, 19.236], [3.943, 0.427, 21.057], [5.689, 4.562, 21.355], [2.191, 3.187, 22.825], [1.451, 0.486, 16.204], [0.087, 3.319, 16.496], [8.092, 9.325, 16.651], [0.438, 7.148, 22.447], [2.522, 4.168, 16.781], [3.971, 3.695, 18.36], [9.188, 0.741, 22.871], [8.27, 1.773, 17.68], [7.441, 5.673, 21.064], [2.186, 4.56, 21.354], [3.941, 3.149, 20.868], [7.409, 8.722, 18.799], [6.981, 2.695, 14.677], [10.465, 0.401, 14.098], [3.438, 1.253, 13.082], [6.161, 1.22, 10.887], [5.958, 5.772, 15.077], [2.437, 10.02, 19.317], [6.598, 7.273, 13.876], [2.174, 6.026, 17.12], [1.74, 7.284, 15.562], [6.196, 9.205, 14.418], [7.774, 3.198, 12.825], [8.71, 10.094, 13.301], [7.736, 10.272, 14.96], [4.106, 5.994, 17.764], [5.133, 3.818, 16.64]]}, "structure_after_r2SCAN": {"cell_angstrom": [10.5, 10.5, 28.0], "elements": "O O O O O Si Si O Si Si Si Si O O O O O O Si O O O Si O Si Si O Si Si O O O O O O Si O O O O Si O O O O Si Si Si O O O Si Si Si O O O O O O O Si O O O Si O O Si Si O O Hf Hf O Hf Hf O Hf O O O O O Hf O O O O Hf O O Hf Hf Hf Hf Hf O Hf O O Hf Hf O O O O O O O O Hf O O Hf O Hf O O O O O Hf O O Hf O O O O O Hf O O O O Hf O Hf O O O Hf O Mg O Mg Mg Mg O O Mg Mg O O Mg O Mg O O", "tags": "1110001010101101001111000100110001011100111010110101001111011100011100002121211222111211111221211111222121112222222222212111111221222111211212221111111111111111", "positions_angstrom": [[6.942, 0.725, 9.251], [1.101, 7.984, 9.507], [1.186, 5.828, 10.966], [3.056, 2.138, 5.242], [9.836, 2.84, 7.534], [6.588, 8.017, 8.491], [0.667, 7.897, 14.469], [6.633, 6.939, 7.287], [2.678, 8.223, 9.223], [5.746, 5.693, 6.799], [5.839, 4.482, 10.981], [9.728, 3.36, 5.98], [8.864, 9.977, 10.501], [3.733, 9.929, 14.258], [7.892, 8.933, 8.336], [1.058, 9.446, 14.364], [4.562, 0.267, 6.409], [6.863, 2.815, 7.474], [7.842, 6.53, 10.808], [0.514, 3.23, 11.663], [7.984, 1.63, 11.769], [6.691, 7.369, 9.969], [1.737, 2.535, 6.075], [1.404, 1.349, 7.151], [3.181, 6.99, 6.654], [0.351, 6.552, 9.77], [0.522, 5.616, 8.484], [4.098, 9.515, 7.276], [8.996, 0.349, 11.844], [5.12, 8.096, 12.629], [2.936, 9.624, 8.427], [5.341, 8.984, 8.165], [10.031, 4.957, 6.105], [2.6, 1.543, 11.491], [1.696, 6.51, 6.253], [1.096, 1.796, 11.112], [3.537, 8.121, 10.591], [3.07, 6.581, 12.688], [3.284, 7.019, 8.289], [5.412, 4.876, 8.16], [5.109, 9.611, 13.419], [0.648, 1.709, 9.585], [7.356, 4.934, 10.605], [1.871, 3.975, 6.844], [5.933, 3.809, 12.464], [6.883, 3.196, 5.88], [1.549, 6.094, 12.503], [0.554, 3.489, 13.253], [3.531, 8.483, 6.153], [1.283, 2.263, 14.045], [0.426, 2.668, 5.119], [4.19, 7.134, 11.673], [5.512, 3.273, 8.274], [0.095, 1.511, 8.107], [9.296, 6.708, 10.118], [7.811, 6.805, 12.352], [0.104, 0.767, 11.956], [0.515, 7.203, 13.036], [6.562, 4.777, 5.75], [5.21, 0.388, 12.422], [9.715, 7.629, 15.236], [8.244, 10.35, 9.005], [9.449, 0.382, 8.009], [4.343, 6.039, 6.074], [8.344, 2.953, 5.272], [9.45, 8.425, 16.621], [5.494, 3.168, 9.961], [4.846, 5.764, 11.066], [0.892, 5.282, 6.945], [4.426, 1.811, 6.032], [4.299, 2.592, 7.456], [5.72, 2.302, 5.184], [7.895, 2.233, 22.319], [0.832, 4.159, 18.418], [2.642, 1.09, 22.739], [10.31, 0.775, 17.485], [4.395, 2.24, 22.319], [9.261, 7.634, 18.016], [2.248, 2.686, 15.957], [2.639, 6.343, 22.747], [0.892, 3.493, 20.74], [9.642, 8.783, 22.688], [6.462, 7.731, 17.887], [9.73, 10.075, 19.055], [4.504, 0.776, 18.534], [6.147, 1.09, 22.742], [4.387, 9.777, 17.042], [1.436, 4.817, 13.487], [2.656, 4.624, 19.232], [7.676, 3.425, 18.701], [7.925, 4.542, 16.929], [0.89, 6.019, 20.932], [4.39, 7.493, 22.316], [4.592, 8.309, 18.5], [9.643, 10.151, 21.21], [5.515, 3.921, 14.618], [6.347, 5.933, 17.023], [2.583, 8.161, 17.821], [8.958, 3.162, 15.783], [9.503, 4.469, 19.143], [9.64, 6.341, 22.749], [0.892, 2.236, 22.32], [6.144, 10.154, 21.214], [5.881, 2.36, 18.725], [6.142, 6.346, 22.746], [3.62, 2.2, 17.484], [6.197, 4.91, 18.986], [0.965, 2.153, 18.201], [7.895, 0.768, 20.921], [6.142, 3.532, 22.694], [9.643, 3.528, 22.702], [2.642, 10.157, 21.21], [2.639, 8.784, 22.682], [0.891, 8.745, 20.73], [7.893, 7.49, 22.319], [0.891, 0.772, 20.924], [9.642, 4.9, 21.227], [7.902, 3.491, 20.74], [6.138, 8.786, 22.688], [0.425, 9.165, 16.951], [4.393, 8.745, 20.73], [9.519, 3.652, 13.774], [0.718, 8.029, 18.72], [9.508, 1.191, 15.488], [3.875, 2.743, 14.567], [2.568, 9.428, 15.971], [0.914, 6.222, 18.051], [7.897, 8.74, 20.732], [4.391, 6.018, 20.933], [5.996, 9.95, 19.11], [4.396, 0.771, 20.926], [6.142, 4.906, 21.224], [2.644, 3.531, 22.694], [1.723, 0.695, 16.235], [0.311, 3.681, 16.289], [8.323, 9.55, 16.595], [0.89, 7.492, 22.316], [2.683, 4.398, 16.83], [4.331, 3.959, 18.32], [9.641, 1.085, 22.74], [8.695, 2.08, 17.632], [7.894, 6.017, 20.933], [2.639, 4.904, 21.223], [4.394, 3.493, 20.737], [7.806, 9.022, 18.666], [7.157, 2.849, 14.653], [10.645, 0.558, 13.996], [3.502, 1.322, 13.146], [6.206, 1.247, 10.909], [6.169, 5.949, 14.951], [2.932, 10.25, 19.178], [6.783, 7.427, 13.77], [2.534, 6.315, 16.908], [1.96, 7.418, 15.358], [6.384, 9.315, 14.362], [7.89, 3.257, 12.753], [8.876, 10.172, 13.291], [7.882, 10.463, 14.917], [4.403, 6.349, 17.668], [5.333, 4.139, 16.557]]}, "notes_on_the_results": {"known_limit": "The melt's height was fixed by an assumed volume for each oxide, mostly near its crystal's, so the added thickness largely repeats that input, and says little about which volumes suit a glass. Also, the blank's own HfO₂ opens about two Si–O–Si bridges a cell, and leaves about four more oxygens on one Si, so a gain in bridges against the blank needn't mean that a layer makes any. "}, "run_times": ["melt and quench of 2 cells with the learned potential PET-MAD, 64 runs (160 atoms): 1,959 to 4,689 s each on 4 vCPUs (AMD EPYC, Intel Xeon).", "r²SCAN relaxation, 128 runs (160 atoms): 95 to 532 s each on 16 vCPUs (AMD EPYC, Intel Xeon).", "HSE06 single point, 4 runs (160 atoms): 400 to 609 s each on 16 vCPUs (AMD EPYC, Intel Xeon)."]}